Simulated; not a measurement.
{"formula": "CsMgPO4", "space_group": "P2_1/c", "property": "electronic permittivity and Born charges", "method": {"name": "HSE06 perturbation theory, with the ions held, on the structure from r²SCAN", "program": "dft", "known_error": "In our tests of HSE06 on 19 crystals without moments, the electronic permittivity was typically 2% from the measured one, and at worst 35% too low."}, "notes": ["The indices and the reflectance, at normal incidence, hold well below the gap and above the vibrations, and the polarisability is by Clausius and Mossotti's relation. A single permittivity is a mean over directions, and the single index and the reflectance follow from the mean electronic permittivity. The principal indices are listed lowest first, and the birefringence is their spread.", "Tensors have x along a and y in the plane of a and b, and a Born tensor is that of the atom at its site's listed position, with a row for each direction of the field. An element's sites are numbered in the structure's order.", "The structure's stability wasn't tested in HSE06.", "The remaining notes are on the crystal's structure and ground state.", "The gap in r²SCAN is typically 20 to 30% too narrow, by our tests."], "structure": {"cell": {"a": 5.52, "b": 9.015, "c": 11.031, "beta": 119.34}, "sites": [["Cs", "4e", 0.0448, 0.0027, 0.2922], ["Mg", "4e", 0.3381, 0.6799, 0.5815], ["P", "4e", 0.3272, 0.2011, 0.0852], ["O", "4e", 0.0314, 0.2424, 0.4846], ["O", "4e", 0.3328, 0.0314, 0.0857], ["O", "4e", 0.4132, 0.2423, 0.732], ["O", "4e", 0.4716, 0.7385, 0.9625]], "relaxed_in": "r²SCAN", "starting_structure": "a measured one from the Crystallography Open Database"}, "values": {"electronic_permittivity": 2.35, "refractive_index": 1.53, "principal_refractive_indices": [1.53, 1.532, 1.533], "birefringence": 0.003, "reflectance_below_the_gap": 0.044, "electronic_polarisability_Å3_per_formula_unit": 8.85, "electronic_permittivity_tensor": [[2.35, 0, -0.01], [0, 2.35, 0], [-0.01, 0, 2.35]], "born_charges_e": [{"site": "Cs", "mean": 1.32, "tensor": [[1.3, 0.01, 0], [0.01, 1.39, 0.01], [-0.02, 0.01, 1.28]]}, {"site": "Mg", "mean": 2.05, "tensor": [[2.09, 0.02, -0.05], [0.05, 1.98, 0.11], [0.09, -0.01, 2.09]]}, {"site": "P", "mean": 3.27, "tensor": [[3.28, -0.02, -0.05], [-0.04, 3.24, 0.16], [-0.01, 0.02, 3.28]]}, {"site": "O1", "mean": -1.65, "tensor": [[-1.92, -0.15, -0.48], [-0.13, -1.35, -0.2], [-0.53, -0.22, -1.69]]}, {"site": "O2", "mean": -1.66, "tensor": [[-1.26, 0.02, 0.02], [0.04, -2.54, -0.02], [0, 0, -1.19]]}, {"site": "O3", "mean": -1.68, "tensor": [[-1.3, -0.08, 0.2], [-0.06, -1.36, 0.57], [0.14, 0.47, -2.36]]}, {"site": "O4", "mean": -1.65, "tensor": [[-2.19, -0.29, 0.36], [-0.27, -1.35, 0.02], [0.33, 0.04, -1.4]]}]}, "ground_state": {"method": "r²SCAN", "program": "dft", "energy_above_hull_meV_per_atom": 0, "magnetic_order": "none"}, "run_times": {"this_property": ["HSE06 single point (28 atoms, 6 k-points): 12 s on 16 vCPUs (AMD EPYC).", "HSE06 DFPT permittivity and Born charges with their ground state (28 atoms, 6 k-points, further k-points of its own for the field's response): 75 s on 16 vCPUs (AMD EPYC).", "Together these used 23 vCPU-minutes."]}}